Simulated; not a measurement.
{"formula": "Y6GeAs3S2", "space_group": "C2/m", "property": "orbital make-up of the electronic states", "method": {"name": "r²SCAN, with Löwdin's projections of the states", "program": "our DFT code", "known_error": "In our tests on 61 crystals, our DFT code and VASP agreed within 0.05 eV on a centre and 1 point on a share nine times in ten, but another choice of orbitals often changes a share by 10 to 60% of itself, and typically moves a centre by 0.1 eV, or by 0.3 for an early metal's d and 0.7 for a metal's p."}, "notes": ["Our DFT code projects the states on free atoms' orbitals, made orthogonal by Löwdin's method, and our own script averages over energy, so counts and shares are approximate.", "A shell's centre is the mean energy of the middle 80% of its filled states, over all its element's atoms, and its marks are the means around their 10% and 90% points. Its count includes its share of the bonds, so a formally empty shell has one too.", "Energies are from the Fermi level, and states are counted down to −17 eV. A shell may have gaps between its marks, so its centre is a mean and needn't be a level. Weight in a distant band can pull a mark far out, and the centre too.", "Densities of states are of both spins, and are converged to about 5%, except beside narrow peaks and in dips. Those at the Fermi level are averaged over about 0.1 eV, so beside a steep edge they take in its tail.", "The rest of the states lies in shells that aren't named, such as most elements' outer s, or in no orbital, as between the atoms. Most metals' empty p shells aren't projected on, so their neighbours' counts and shares take in part of that weight.", "The d shell of Y is wide enough to take in part of the neighbours' states, so its weight in the filled states and at the Fermi level can be too high."], "structure": {"cell": {"a": 17.695, "b": 4.07, "c": 8.131, "beta": 103.25}, "sites": [["Y", "4i", 0.1652, 0, 0.0807], ["Y", "4i", 0.1659, 0, 0.5847], ["Y", "4i", 0.4997, 0, 0.7522], ["Ge", "2a", 0, 0, 0], ["As", "2c", 0, 0, 0.5], ["As", "4i", 0.3314, 0, 0.169], ["S", "4i", 0.3309, 0, 0.6617]], "relaxed_in": "r²SCAN", "starting_structure": "a calculated one from the Alexandria database"}, "values": {"filled_shells": {"Y 4d": {"electrons_per_atom": 2.0, "centre_eV": null, "lower_mark_eV": null, "upper_mark_eV": -0.9}, "Ge 4s": {"electrons_per_atom": 1.4, "centre_eV": -8.16, "lower_mark_eV": -8.4, "upper_mark_eV": -7.0}, "Ge 4p": {"electrons_per_atom": 3.2, "centre_eV": -1.65, "lower_mark_eV": -3.4, "upper_mark_eV": -0.8}, "As 4s": {"electrons_per_atom": 1.5, "centre_eV": -11.07, "lower_mark_eV": -11.4, "upper_mark_eV": -10.5}, "As 4p": {"electrons_per_atom": 4.0, "centre_eV": -2.96, "lower_mark_eV": -4.1, "upper_mark_eV": -2.0}, "S 3p": {"electrons_per_atom": 4.7, "centre_eV": -4.92, "lower_mark_eV": -5.6, "upper_mark_eV": -3.6}}, "states_at_the_fermi_level_per_eV_per_atom": 0.18, "mean_states_per_eV_per_atom_in_ranges_from_the_fermi_level": {"−1.5 to 0 eV": 0.25, "−0.3 to 0 eV": 0.18, "0 to 0.3 eV": 0.24, "0 to 1.5 eV": 0.36}, "shares_at_the_fermi_level_percent": {"Y 4d": 75, "As 4p": 9, "Ge 4p": 8, "S 3p": 3, "the rest": 4}, "states_at_the_fermi_level_per_eV_per_atom_of_its_element": {"Y 4d": 0.28, "Ge 4s": 0.001, "Ge 4p": 0.17, "As 4s": 0.001, "As 4p": 0.066, "S 3p": 0.037}}, "ground_state": {"method": "r²SCAN", "program": "our DFT code", "energy_above_hull_meV_per_atom": 16, "magnetic_order": "none"}, "notes_on_the_results": {"notes": ["Part of Y 4d lies far down, among the s bands, which pull its lower mark down to −9.3 eV, and can pull its centre too, which comes out at −3.37 eV, so neither is given as a value.", "Within 1.5 eV of the Fermi level the density of states, per eV and atom and averaged over about 0.1 eV, is highest (0.57) at the upper end of that range. Within 1.5 eV of the Fermi level it is lowest (0.14) at −0.40 eV."]}, "run_times": {"this_property": ["Our DFT code, r²SCAN single point with density of states (12 atoms, 405 k-points, 2,601-point k-mesh for the density of states): 86 s on 16 vCPUs (AMD EPYC)."]}}